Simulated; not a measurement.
{"material": "amorphous Hf₀.₅Mg₀.₅O₀.₉₁N₀.₃₉ on GaN", "family": "amorphous insulators on GaN and silicon carbide", "design": {"channel": "GaN", "host": "Hf", "guest": "Mg", "share": 0.5, "nitrogen": 0.3}, "what": "one cell of amorphous Hf₀.₅Mg₀.₅O₀.₉₁N₀.₃₉", "formula": "Hf25Mg25N20O45", "method": "Quenched from the melt with the learned potential PET-MAD, which also gave the vibrations, and relaxed with its cell in r²SCAN (our DFT code). The gap with vibrations is from one snapshot, so its difference from the gap at rest is noisy. A gap is at Γ. It passes over one filled level for every 20 anions, and up to as many empty ones that are spread over fewer than ten atoms. The optical permittivity is from r²SCAN in VASP.", "check_against_measurements": {"summary": "Barriers for holes were compared with 18 photoemission values from three groups, mostly of simple oxides on GaN. A change of insulator within one group's values was 0.63 eV off, against 1.03 eV for predicting no change, but among the metal oxides alone it was hardly better than predicting no change. Barriers for electrons failed the same check (1.6 eV off, no better than no change), and oxynitrides, the interface's own dipole and the other properties are unchecked.", "properties": {"barrier for holes": {"bar": "missed, with an error in a change of 0.63 eV, where 0.5 was allowed and predicting no change gives 1.03", "least_change_taken_as_resolved": "0.65 eV"}}, "failed": {"barrier for electrons": "an error in a change of 1.63 eV, against a bar of 0.50 and 1.60 for predicting no change"}}, "known_limit": "Against 12 measured cases on GaN and SiC, ten of this method's conduction edges were within about 0.8 eV, as often high as low. MgO's was about 3 eV too low, and that of an oxide of Al and Ti 1.5 eV too high. So a change in the barrier for electrons between insulators was no better than predicting none.", "caveats": ["By our own rule, a cell is partly crystallised if its cations' strongest Bragg peak is over half a perfect crystal's. Glassy ones have 0.15 to 0.4 of it, and some lie between.", "The hybrid's gaps of these glasses can miss those of real films by about 2 eV either way. Silica's is 9.9 eV against a measured 8.9 (Afanas'ev and Stesmans, 2000), and MgO's barriers on GaN are 2.3 eV for holes and 0.1 for electrons, against a measured 1.2 and 2.8 (Supardan and colleagues, 2019)."], "quench_ps": 14.4, "partly_crystallised": false, "density_g_cm3": 7.053, "optical_permittivity_zz": 4.429, "gap_ev": {"r2scan": 3.175, "hse06": 3.954, "dielectric_dependent_pbe0": 4.49, "dielectric_dependent_pbe0_with_vibrations": 4.3}, "cations": {"Hf": {"anions_around": 5.92, "median_bond_angstrom": 2.135}, "Mg": {"anions_around": 4.56, "median_bond_angstrom": 2.053}}, "largest_force_left_ev_angstrom": 0.025, "structure_from_learned_potential": {"lattice_angstrom": [[11.262, 0.0, 0.0], [0.0, 11.262, 0.0], [0.0, 0.0, 11.262]], "sites_fractional": [["N", 0.5508, 0.1847, 0.1221], ["Mg", 0.0073, 0.2096, 0.395], ["Mg", 0.0458, 0.9914, 0.6042], ["O", 0.9256, 0.736, 0.9449], ["Mg", 0.408, 0.6892, 0.254], ["N", 0.4394, 0.6635, 0.9299], ["Mg", 0.3757, 0.9462, 0.255], ["Hf", 0.361, 0.5146, 0.9879], ["O", 0.3007, 0.1148, 0.311], ["N", 0.3696, 0.0218, 0.0848], ["N", 0.2072, 0.1484, 0.5647], ["O", 0.1354, 0.8686, 0.0011], ["O", 0.8358, 0.922, 0.7872], ["O", 0.8606, 0.6341, 0.7285], ["N", 0.7278, 0.6841, 0.059], ["Mg", 0.9554, 0.6431, 0.3272], ["Mg", 0.367, 0.2919, 0.8353], ["O", 0.1895, 0.5815, 0.9288], ["O", 0.47, 0.2089, 0.5084], ["Mg", 0.9106, 0.3305, 0.8937], ["Hf", 0.6399, 0.8735, 0.3239], ["Hf", 0.2796, 0.0268, 0.679], ["Mg", 0.8002, 0.3704, 0.4157], ["Mg", 0.55, 0.3656, 0.4994], ["Hf", 0.6185, 0.305, 0.996], ["O", 0.7575, 0.2236, 0.8983], ["Hf", 0.5275, 0.5819, 0.7743], ["Hf", 0.0807, 0.4703, 0.4833], ["Hf", 0.7137, 0.1504, 0.2641], ["Mg", 0.038, 0.6015, 0.0204], ["N", 0.1421, 0.5731, 0.3398], ["O", 0.524, 0.5245, 0.6008], ["O", 0.6693, 0.4766, 0.8414], ["O", 0.087, 0.4253, 0.1209], ["N", 0.4732, 0.9697, 0.6565], ["Hf", 0.8517, 0.8138, 0.1134], ["O", 0.5415, 0.2696, 0.8275], ["O", 0.8774, 0.3535, 0.7327], ["O", 0.0853, 0.3187, 0.8398], ["Mg", 0.558, 0.7146, 0.0517], ["N", 0.25, 0.8889, 0.5375], ["Hf", 0.3024, 0.2545, 0.444], ["N", 0.3953, 0.7061, 0.6901], ["O", 0.1432, 0.12, 0.071], ["Hf", 0.241, 0.0053, 0.9501], ["N", 0.5185, 0.8351, 0.1831], ["N", 0.7961, 0.7774, 0.296], ["O", 0.5097, 0.4338, 0.0516], ["Mg", 0.0029, 0.7051, 0.6262], ["Hf", 0.0047, 0.8796, 0.8586], ["Hf", 0.363, 0.1935, 0.1439], ["Hf", 0.0391, 0.2692, 0.6607], ["N", 0.7191, 0.9942, 0.1626], ["O", 0.7101, 0.3895, 0.5719], ["O", 0.3761, 0.4179, 0.4729], ["Mg", 0.5492, 0.6176, 0.4547], ["O", 0.7307, 0.3687, 0.1146], ["Hf", 0.9008, 0.3786, 0.153], ["Mg", 0.1144, 0.8226, 0.1766], ["O", 0.3257, 0.5682, 0.1563], ["O", 0.4774, 0.9542, 0.404], ["Mg", 0.7692, 0.0399, 0.8944], ["Mg", 0.1271, 0.2852, 0.0046], ["N", 0.3609, 0.4717, 0.7919], ["O", 0.1507, 0.324, 0.3611], ["Hf", 0.2159, 0.4521, 0.2404], ["Hf", 0.7922, 0.6115, 0.9017], ["O", 0.9431, 0.5845, 0.5077], ["O", 0.0284, 0.0408, 0.4242], ["O", 0.2632, 0.8167, 0.2685], ["O", 0.5959, 0.9802, 0.9041], ["O", 0.1732, 0.6307, 0.573], ["Mg", 0.7249, 0.6084, 0.2275], ["O", 0.3814, 0.6775, 0.4348], ["Hf", 0.428, 0.8298, 0.5476], ["O", 0.9911, 0.6988, 0.1578], ["Mg", 0.7769, 0.7838, 0.685], ["O", 0.1019, 0.7519, 0.77], ["O", 0.6435, 0.3063, 0.3485], ["Mg", 0.512, 0.8463, 0.8073], ["O", 0.6022, 0.778, 0.4842], ["O", 0.6443, 0.7233, 0.7894], ["O", 0.9019, 0.4878, 0.9798], ["Mg", 0.5246, 0.0952, 0.7864], ["N", 0.9575, 0.3372, 0.5084], ["Mg", 0.8513, 0.4902, 0.6254], ["O", 0.0429, 0.7915, 0.3811], ["N", 0.1776, 0.4065, 0.6239], ["Hf", 0.202, 0.7337, 0.4253], ["N", 0.1322, 0.9976, 0.785], ["Hf", 0.3268, 0.5275, 0.6056], ["O", 0.9551, 0.2489, 0.0331], ["O", 0.369, 0.3362, 0.26], ["O", 0.5661, 0.5691, 0.2896], ["O", 0.9494, 0.1222, 0.6592], ["O", 0.9804, 0.9357, 0.2102], ["Hf", 0.7052, 0.2908, 0.7269], ["Hf", 0.5546, 0.9933, 0.0768], ["Mg", 0.1692, 0.4618, 0.7977], ["Hf", 0.9065, 0.9063, 0.3958], ["O", 0.3031, 0.309, 0.0098], ["Hf", 0.2741, 0.7257, 0.8263], ["N", 0.6741, 0.1259, 0.6676], ["N", 0.8884, 0.2125, 0.2528], ["Mg", 0.5384, 0.404, 0.2323], ["O", 0.3435, 0.8838, 0.8586], ["O", 0.9045, 0.9813, 0.9957], ["Mg", 0.1985, 0.0183, 0.4195], ["Mg", 0.8174, 0.0215, 0.6379], ["Hf", 0.9709, 0.09, 0.1208], ["O", 0.3463, 0.1216, 0.8243], ["N", 0.7181, 0.0298, 0.4086], ["Hf", 0.5705, 0.0679, 0.5264], ["N", 0.9034, 0.8653, 0.5704], ["O", 0.854, 0.4949, 0.285]]}, "structure_after_r2scan": {"lattice_angstrom": [[11.252, 0.019, 0.026], [0.019, 11.171, 0.105], [0.026, 0.105, 11.37]], "sites_fractional": [["N", 0.5495, 0.1886, 0.1256], ["Mg", 0.0098, 0.2135, 0.3976], ["Mg", 0.0463, 0.9952, 0.6006], ["O", 0.931, 0.7278, 0.9439], ["Mg", 0.4084, 0.6896, 0.2552], ["N", 0.44, 0.6639, 0.9319], ["Mg", 0.3791, 0.9475, 0.2535], ["Hf", 0.3588, 0.5164, 0.9904], ["O", 0.3032, 0.1137, 0.3092], ["N", 0.3734, 0.0258, 0.0804], ["N", 0.2031, 0.1508, 0.5598], ["O", 0.1526, 0.8513, 0.985], ["O", 0.8306, 0.9177, 0.7954], ["O", 0.8584, 0.6339, 0.7282], ["N", 0.7305, 0.6873, 0.0569], ["Mg", 0.955, 0.6463, 0.3267], ["Mg", 0.368, 0.2909, 0.84], ["O", 0.1886, 0.5811, 0.9336], ["O", 0.468, 0.2043, 0.5048], ["Mg", 0.9097, 0.3276, 0.8955], ["Hf", 0.6375, 0.8625, 0.3363], ["Hf", 0.28, 0.0294, 0.6746], ["Mg", 0.8006, 0.37, 0.4171], ["Mg", 0.5485, 0.3625, 0.5028], ["Hf", 0.6214, 0.3127, 0.9913], ["O", 0.7591, 0.2207, 0.8957], ["Hf", 0.5232, 0.5803, 0.7771], ["Hf", 0.0798, 0.4727, 0.4843], ["Hf", 0.7124, 0.1645, 0.2516], ["Mg", 0.037, 0.596, 0.0223], ["N", 0.1408, 0.5759, 0.3385], ["O", 0.5198, 0.5233, 0.6058], ["O", 0.6651, 0.4721, 0.8542], ["O", 0.0864, 0.4261, 0.1218], ["N", 0.4755, 0.9672, 0.6552], ["Hf", 0.8616, 0.8102, 0.1077], ["O", 0.5426, 0.2656, 0.8279], ["O", 0.877, 0.3556, 0.7347], ["O", 0.0842, 0.3165, 0.8444], ["Mg", 0.5592, 0.721, 0.0509], ["N", 0.2495, 0.8892, 0.5343], ["Hf", 0.3035, 0.2545, 0.4395], ["N", 0.386, 0.7037, 0.6949], ["O", 0.1324, 0.1054, 0.0596], ["Hf", 0.2448, 0.0078, 0.9474], ["N", 0.5287, 0.8441, 0.1851], ["N", 0.7976, 0.7801, 0.2912], ["O", 0.5088, 0.4339, 0.0551], ["Mg", 0.0012, 0.7077, 0.618], ["Hf", 0.0061, 0.8741, 0.8512], ["Hf", 0.3667, 0.1957, 0.145], ["Hf", 0.0384, 0.2716, 0.6651], ["N", 0.7472, 0.0315, 0.1212], ["O", 0.7088, 0.3917, 0.5729], ["O", 0.3723, 0.4174, 0.479], ["Mg", 0.5459, 0.6125, 0.457], ["O", 0.7313, 0.3535, 0.1198], ["Hf", 0.9017, 0.378, 0.1556], ["Mg", 0.1235, 0.8256, 0.161], ["O", 0.3257, 0.5719, 0.1572], ["O", 0.4758, 0.9469, 0.4068], ["Mg", 0.7723, 0.0316, 0.9173], ["Mg", 0.1247, 0.2779, 0.0075], ["N", 0.3595, 0.469, 0.7969], ["O", 0.1499, 0.3279, 0.3629], ["Hf", 0.2133, 0.4553, 0.2398], ["Hf", 0.7923, 0.6118, 0.901], ["O", 0.939, 0.5854, 0.5056], ["O", 0.0268, 0.0425, 0.4243], ["O", 0.2632, 0.819, 0.2642], ["O", 0.5938, 0.9788, 0.9055], ["O", 0.1718, 0.6308, 0.5657], ["Mg", 0.7251, 0.613, 0.2276], ["O", 0.3825, 0.6801, 0.4339], ["Hf", 0.423, 0.8262, 0.5525], ["O", 0.9986, 0.6995, 0.1568], ["Mg", 0.7729, 0.7834, 0.684], ["O", 0.0998, 0.743, 0.7639], ["O", 0.6412, 0.3116, 0.3501], ["Mg", 0.5127, 0.8455, 0.8074], ["O", 0.6052, 0.7704, 0.4917], ["O", 0.6422, 0.7203, 0.7899], ["O", 0.8977, 0.4847, 0.9815], ["Mg", 0.5259, 0.0925, 0.7826], ["N", 0.9573, 0.3378, 0.512], ["Mg", 0.8496, 0.4915, 0.6249], ["O", 0.037, 0.7899, 0.3954], ["N", 0.1706, 0.4123, 0.6318], ["Hf", 0.2009, 0.7363, 0.4211], ["N", 0.136, 0.9897, 0.7783], ["Hf", 0.3228, 0.5277, 0.6122], ["O", 0.9533, 0.2483, 0.0375], ["O", 0.3676, 0.3392, 0.2622], ["O", 0.5648, 0.5758, 0.2894], ["O", 0.9515, 0.1215, 0.6672], ["O", 0.9878, 0.9341, 0.2135], ["Hf", 0.7065, 0.2877, 0.7266], ["Hf", 0.5619, 0.0008, 0.076], ["Mg", 0.1671, 0.4624, 0.8046], ["Hf", 0.9042, 0.9107, 0.3959], ["O", 0.3012, 0.306, 0.0115], ["Hf", 0.2671, 0.735, 0.8357], ["N", 0.6725, 0.1278, 0.658], ["N", 0.8898, 0.2174, 0.2597], ["Mg", 0.5357, 0.4076, 0.233], ["O", 0.3518, 0.8872, 0.8598], ["O", 0.9245, 0.964, 0.9927], ["Mg", 0.1976, 0.019, 0.4159], ["Mg", 0.8186, 0.0228, 0.6545], ["Hf", 0.9536, 0.0858, 0.1219], ["O", 0.3443, 0.1223, 0.8183], ["N", 0.7099, 0.0272, 0.387], ["Hf", 0.5712, 0.0653, 0.5209], ["N", 0.8969, 0.8727, 0.572], ["O", 0.8524, 0.4968, 0.2832]]}, "run_times": ["r²SCAN and HSE06 on the channel's crystal in our DFT code (4 atoms): 11 s on 16 vCPUs (Intel Xeon).", "melt, quench and vibrations of the glass with PET-MAD, 6 runs (115 atoms): 2,309 to 3,335 s each on 4 vCPUs (AMD EPYC).", "r²SCAN relaxation of the glass in our DFT code, 6 runs (115 atoms): 183 to 632 s each on 16 vCPUs (AMD EPYC, Intel Xeon).", "levels of the glass in our DFT code, once with HSE06 and twice with dielectric-dependent PBE0, 6 runs (115 atoms): 439 to 1,338 s each on 16 vCPUs (AMD EPYC, Intel Xeon).", "melt and quench of the insulator on the channel with PET-MAD, 10 runs (296 atoms): 740 to 1,300 s each on 16 vCPUs (AMD EPYC, Intel Xeon).", "r²SCAN relaxation of the stack in our DFT code, 10 runs (386 atoms): 496 to 1,217 s each on 16 vCPUs (AMD EPYC, Intel Xeon)."]}